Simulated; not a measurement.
{"formula": "CaRu2Ge2", "space_group": "I4/mmm", "property": "surface energy and work function", "of": {"face": "(1 0 1)", "termination": "half a plane of Ca, with Ru at 0.98 Å beneath it as cut"}, "method": {"name": "r²SCAN on a slab", "program": "dft", "known_error": "In our r²SCAN tests, work functions were 0.2 eV too low on average and up to 0.7 (37 faces of 16 crystals), and five elements' mean surface energies within 21% of measurement; compounds' are untested."}, "notes": ["The surface stress is rough: in our test on one face of a metal, it went from 0.8 to 1.9 N/m with the mesh and the thickness.", "The cut leaves half of one plane on each side, and a face that ends in a whole plane can have very different values.", "The cut breaks 17.4 Ca–Ge (3.29 Å), 17.4 Ca–Ru (3.27 Å), 8.7 Ru–Ge (2.42 Å) and 8.7 Ru–Ru (3.01 Å) bonds per nm², for the two new faces together.", "The slab is bare and stoichiometric. A learned potential (PET-OMat) chose its cut and starting positions, from which r²SCAN relaxed it. A reconstruction may have been missed, and no other thickness was tried."], "caution": "The crystal's structure or ground state is in some doubt; see the notes after the results.", "structure": {"cell": {"a": 4.259, "c": 9.948}, "sites": [["Ca", "2a", 0, 0, 0], ["Ru", "4d", 0, 0.5, 0.25], ["Ge", "4e", 0, 0, 0.3662]], "relaxed_in": "r²SCAN", "starting_structure": "a calculated one from the Materials Project", "slab": {"atoms": 40, "thickness_A": 15.7, "surface_cell": {"a": 4.26, "b": 10.82, "gamma": 90.0}}}, "values": {"surface_energy_J_per_m2": 1.88, "work_function_eV": 3.7, "tensile_surface_stress_averaged_over_directions_N_per_m": 0.7, "outer_atoms_move_out_from_slab_middle_A": {"Ca": -0.33}}, "ground_state": {"method": "r²SCAN", "program": "dft", "energy_above_hull_meV_per_atom": 0, "magnetic_order": "none"}, "notes_on_the_results": {"notes": ["Another cut of this face gives 1.79 J/m².", "The remaining notes are on the crystal's structure and ground state.", "Learned potentials relaxed some other structures of this formula and put them higher, and DFT didn't calculate them, so one may still be lower."]}, "run_times": {"this_property": ["The learned potential PET-OMat, first guess at the structure, which DFT may not use (5 atoms): 9 s on 4 vCPUs (AMD EPYC).", "The learned potential PET-OMat, screening and relaxations of candidate slabs, 3 runs (at most 112 atoms): from 48 s (1 face) to 1.9 min (12 faces) on 16 vCPUs (AMD EPYC), summing to 3.6 min.", "r²SCAN relaxation in a fixed cell, 5 runs (cell with vacuum): from 12 s (15 atoms, 81 k-points, 4 steps) to 57 s (30 atoms, 45 k-points, 6 steps) on 16 vCPUs (AMD EPYC), summing to 3.0 min.", "r²SCAN single point, 4 runs: from 35 s (5 atoms, 2,873 k-points) to 49 s (5 atoms, 2,275 k-points) on 4 vCPUs (AMD EPYC), summing to 2.7 min.", "r²SCAN single point, 6 runs: from 17 s (10 atoms, 1,134 k-points) to 85 s (30 atoms, 81 k-points, cell with vacuum) on 16 vCPUs, summing to 4.5 min.", "Together these used 3.2 vCPU-hours.", "These runs were for 5 cuts of its faces together."]}}